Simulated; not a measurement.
{"formula": "CsTl2YI6", "space_group": "R3", "property": "orbital make-up of the electronic states", "method": {"name": "r²SCAN+rVV10, with Löwdin's projections of the states", "program": "our DFT code", "known_error": "In our tests on 61 crystals, our DFT code and VASP agreed within 0.05 eV on a centre and 1 point on a share nine times in ten, but another choice of orbitals often changes a share by 10 to 60% of itself, and typically moves a centre by 0.1 eV, or by 0.3 for an early metal's d and 0.7 for a metal's p."}, "notes": ["Our DFT code projects the states on free atoms' orbitals, made orthogonal by Löwdin's method, and our own script averages over energy, so counts and shares are approximate.", "A shell's centre is the mean energy of the middle 80% of its filled states, over all its element's atoms, and its marks are the means around their 10% and 90% points. Its count includes its share of the bonds, so a formally empty shell has one too.", "Energies are from the valence-band top, and states are counted down to −17 eV. A shell may have gaps between its marks, so its centre is a mean and needn't be a level. Weight in a distant band can pull a mark far out, and the centre too.", "The shares of the highest filled and the lowest empty state are means over any states that are degenerate with them. Those within 0.3 eV can differ, since a flatter band nearby can outweigh that state.", "The rest of the states lies in shells that aren't named, such as most elements' outer s, or in no orbital, as between the atoms. Most metals' empty p shells aren't projected on, so their neighbours' counts and shares take in part of that weight.", "The empty d shell of Cs isn't projected on, so the other atoms' shares take in part of that weight.", "The d shell of Y is wide enough to take in part of the neighbours' states, so its weight in the filled states can be too high.", "These states are calculated without spin–orbit coupling, which would split Cs 5p, I 5p and Tl 6p.", "The remaining notes are on the crystal's structure and ground state.", "The gap of a halide in r²SCAN+rVV10 is typically 25 to 35% too narrow, by our tests.", "With spin–orbit coupling a gap in r²SCAN+rVV10 is usually too narrow, so it needn't be nearer the real one than the gap without."], "structure": {"cell": {"a": 8.652, "c": 22.262}, "sites": [["Cs", "3a", 0, 0, 0], ["Tl", "3a", 0, 0, 0.1933], ["Tl", "3a", 0, 0, 0.7197], ["Y", "3a", 0, 0, 0.5217], ["I", "9b", 0.0542, 0.3711, 0.1111], ["I", "9b", 0.0827, 0.715, 0.2729]], "relaxed_in": "r²SCAN+rVV10", "starting_structure": "a calculated one from the Alexandria database"}, "values": {"filled_shells": {"Cs 5p": {"electrons_per_atom": 6.0, "centre_eV": -7.77, "lower_mark_eV": -7.8, "upper_mark_eV": -7.7}, "Tl 6s": {"electrons_per_atom": 2.0, "centre_eV": -3.96, "lower_mark_eV": -5.0, "upper_mark_eV": -0.4}, "Tl 6p": {"electrons_per_atom": 1.0, "centre_eV": null, "lower_mark_eV": null, "upper_mark_eV": -1.0}, "Y 4d": {"electrons_per_atom": 1.7, "centre_eV": null, "lower_mark_eV": null, "upper_mark_eV": -1.1}, "I 5p": {"electrons_per_atom": 5.4, "centre_eV": -1.52, "lower_mark_eV": -2.7, "upper_mark_eV": -0.6}}, "shares_within_0.3_eV_of_the_valence_band_top_percent": {"I 5p": 75, "Tl 6s": 21, "Y 4d": 2, "Tl 6p": 1, "the rest": 1}, "shares_within_0.3_eV_of_the_conduction_band_bottom_percent": {"Y 4d": 73, "Tl 6p": 13, "I 5p": 7, "the rest": 7}, "shares_of_the_highest_filled_state_percent": {"I 5p": 70, "Tl 6s": 26, "Y 4d": 3, "the rest": 1}, "shares_of_the_lowest_empty_state_percent": {"Y 4d": 69, "Tl 6p": 21, "I 5p": 3, "the rest": 6}}, "ground_state": {"method": "r²SCAN+rVV10", "program": "our DFT code", "energy_above_hull_meV_per_atom": 65, "magnetic_order": "none"}, "notes_on_the_results": {"notes": ["Part of Tl 6p lies far down, among the s bands, which pull its lower mark down to −11.8 eV, and can pull its centre too, which comes out at −3.40 eV, so neither is given as a value.", "Part of Y 4d lies far down, among the s bands, which pull its lower mark down to −10.0 eV, and can pull its centre too, which comes out at −2.56 eV, so neither is given as a value.", "The highest energy at which Cs 5p holds most of the states is −7.73 eV, and the next band begins 2.60 eV above that."]}, "run_times": {"this_property": ["Our DFT code, r²SCAN+rVV10 single point with density of states (10 atoms, 4×4×4 k-mesh, 8×8×8 k-mesh for the density of states): 86 s on 16 vCPUs (Intel Xeon)."]}}